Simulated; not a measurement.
{"formula": "Lu2ZrO5", "space_group": "Cmcm", "property": "point defect", "of": {"defect": "interstitial Zr"}, "method": {"name": "HSE06 supercell at one k-point, with the atoms held where r²SCAN left them after a search in PBEsol, and corrected for its size", "program": "VASP 6.6.1, with our DFT code for the band gap and the permittivities, and pydefect 0.10.1 for the correction"}, "notes": ["Charges from +4 to −4 were calculated, in a supercell of 80 atoms whose images lie 10.8 Å apart. There, at one mean-value k-point, away from Γ, VASP relaxed 24 defect structures with PBEsol, and then, with r²SCAN, the best at each charge that the defect held. A relaxation stops, often at its first step in the second functional, once it is predicted to gain under 4 meV more in the first or 8 meV in the second, and that gain is counted. One that runs out of steps may have up to 50 meV left. The size correction (after Kumagai and Oba) uses a static permittivity of 9.3 to 15.4 by axis.", "Each charge's spin was chosen at a k-point that splits degenerate levels, and in PBEsol unless another came close there, so a higher one may be the true one. Only its likeliest places were calculated, so a lower one may have been missed. Only the nearest neighbours are listed, so longer bonds may be left out.", "The remaining notes are on the crystal's structure and ground state.", "The gap in r²SCAN is typically 20 to 30% too narrow, by our tests."], "caution": "Some of these results are doubtful; see the notes after them.", "structure": {"cell": {"a": 4.059, "b": 10.937, "c": 10.772}, "sites": [["Lu", "8f", 0, 0.1397, 0.0641], ["Zr", "4c", 0, 0.8201, 0.25], ["O", "4c", 0, 0.2556, 0.25], ["O", "8f", 0, 0.0481, 0.6182], ["O", "8f", 0, 0.2948, 0.5828]], "relaxed_in": "r²SCAN", "starting_structure": "a calculated one, made by putting other elements into a structure from the Materials Project or the Crystallography Open Database and relaxing it with the learned potential PET-OMat"}, "values": {"host_band_gap_eV": 5.8, "stable_charges": [4, 3, 2, 1, 0, -1, -2], "transition_levels": [{"charges": "+4/+3", "above_valence_band_eV": 3.44, "below_conduction_band_eV": 2.35}, {"charges": "+3/+2", "above_valence_band_eV": 4.07, "below_conduction_band_eV": 1.73}, {"charges": "+2/+1", "above_valence_band_eV": 4.18, "below_conduction_band_eV": 1.61}, {"charges": "+1/0", "above_valence_band_eV": 4.84, "below_conduction_band_eV": 0.96}, {"charges": "0/-1", "above_valence_band_eV": 5.46, "below_conduction_band_eV": 0.34}, {"charges": "-1/-2", "above_valence_band_eV": 5.66, "below_conduction_band_eV": 0.14}]}, "ground_state": {"method": "r²SCAN", "program": "our DFT code", "energy_above_hull_meV_per_atom": 37, "magnetic_order": "none"}, "notes_on_the_results": {"notes": ["VASP then ran HSE06 on nine of the defect's structures and on the perfect cell, with the atoms held. Those are the states that were stable in r²SCAN or might become so, with any other spin that lay lowest in PBEsol but that neither of the two could hold, and the hybrid hasn't tested any other charge. The valence-band top is the perfect cell's highest level, moved by r²SCAN's step from its k-point to the true top, and the gap of 5.8 eV is HSE06's by our DFT code.", "As the Fermi level rises through the gap, the defect's charge goes from +4 to +3, then +2, then +1, then 0, then −1, then −2. (+4/+3) lies 3.44 eV above the valence-band top and 2.35 eV below the conduction-band bottom. (+3/+2) lies 4.07 eV above the valence-band top and 1.73 eV below the conduction-band bottom. (+2/+1) lies 4.18 eV above the valence-band top and 1.61 eV below the conduction-band bottom. (+1/0) lies 4.84 eV above the valence-band top and 0.96 eV below the conduction-band bottom. (0/−1) lies 5.46 eV above the valence-band top and 0.34 eV below the conduction-band bottom. (−1/−2) lies 5.66 eV above the valence-band top and 0.14 eV below the conduction-band bottom.", "Counting from the valence-band top, the study from r²SCAN's energies, in the same gap, has (+4/+3) at 3.44 eV; (+3/+1) at 3.99 eV; (+1/0) at 4.74 eV; (0/−1) at 5.30 eV; (−1/−2) at 5.52 eV.", "At a charge of +4, it has 6 O at 2.13 to 2.16 Å. At a charge of +3, with one unpaired electron and 71% of the atoms' spin on one Zr, it has 7 O at 2.25 to 2.46 Å. At a charge of +2, it has 7 O at 2.29 to 2.49 Å. At a charge of +1, with one unpaired electron and 66% of the atoms' spin on one Zr, it has 6 O at 2.24 to 2.57 Å. At a charge of 0, it has 6 O at 2.28 to 2.67 Å.", "Where Zr has a partly filled d or f shell, its levels are less sure, since its structures and spins come from semilocal functionals, and a hybrid too can misplace such a shell. That near the conduction-band bottom, and at so high a charge, (−1/−2) may not lie in the gap at all, given the error of the correction for the cell's size.", "The charges +2 and −1 are stable by 0.10 eV at most, which is within this method's error, so they may not all be stable. In the study in r²SCAN, the last electron at a charge of −2 is bound hardly more deeply, if at all, than one that traps itself in the perfect crystal, which gains 0.21 eV with its self-interaction avoided. So it may belong or pass to the host, and that charge may not be stable. HSE06 often makes so wide a gap too narrow, by a few tenths of an eV or, in the widest, by over 2 eV, so levels may lie further from one edge or both than is given, and one just inside the true gap may be missed."], "on_the_method": {"known_error": "This sort of defect wasn't checked systematically, but donors' levels deeper than 0.1 eV were 0.3 eV from measured ones on average, and anion vacancies' 0.5 eV."}}, "run_times": {"this_property": ["Our DFT code, r²SCAN single point (16 atoms, 48 k-points): 6 s on 4 vCPUs (AMD EPYC 9R45).", "Our DFT code, HSE06 single point with band energies (16 atoms, 24 k-points, bands at 3 k-points): 78 s on 16 vCPUs (AMD EPYC).", "Our DFT code, r²SCAN single point with band energies (16 atoms, 96 k-points, bands at 4 k-points): 17 s on 4 vCPUs (AMD EPYC).", "Our DFT code, r²SCAN DFPT Γ-point phonons, permittivity and Born charges with their ground state (16 atoms, 48 k-points, further k-points of its own for the field's response): 3.4 min on 4 vCPUs (Intel Xeon Platinum 8488C).", "pydefect, finite-size charge corrections, 38 runs: 2 to 4 s each on 4 vCPUs (AMD EPYC), summing to 1.7 min.", "Its runs, timed or not, include those on the perfect crystal, and the semilocal search for the defect's structures."]}}